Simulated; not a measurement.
{"formula": "SrIr2Ga3", "space_group": "Cmcm", "property": "relaxed structure and formation energy", "method": {"name": "r²SCAN", "program": "our DFT code", "known_error": "On alloys and other crystals with few anions or none in our tests, it missed measured formation enthalpies by 0.05 eV per atom and volumes by 1.5% on average. Its competing phases and elements may have used any of our builds. Put on one zero, their energies agreed within 0.13 meV per atom in nine of ten, but about one magnetic run in fifty ended in another state."}, "notes": ["A learned potential took the relaxation's first steps, and DFT finished it. No distortion of lower symmetry was looked for, except any that an order of spins or orbitals brings, so the crystal may be unstable against one.", "The values with spin–orbit coupling rest on a further run, with no atom moved. All the others leave it out. In our tests on six compounds, our DFT code and VASP differed by 0.01 eV per atom on average in the coupling's effect on the formation energy.", "The hull is built from a list of measured and predicted phases of these elements, in the same method. Most of those were relaxed by a learned potential and then loosely by DFT, which in a few left the potential's cell as it was.", "In our tests the cohesive energies of 22 transition metals missed by 0.4 eV per atom on average, and a compound carries its elements' errors in proportion.", "The states at the Fermi level are averaged over about 0.1 eV.", "A label such as Ga1 counts that element's sites, in the structure's order.", "The formation energy is relative to fcc Sr (ferromagnetic in r²SCAN, unlike the real metal; the moments lower that metal by about 8 meV per Sr atom), fcc Ir and α-Ga.", "Our list of phases has no other structure of this formula, so none was compared."], "values": {"formation_energy_eV_per_atom": -0.643, "energy_above_hull_meV_per_atom": 0, "cohesive_energy_eV_per_atom": 4.74, "band_gap_eV": 0.0, "states_at_fermi_level_per_eV_per_atom": 0.35, "unenhanced_sommerfeld_coefficient_mJ_per_K2_per_mol_of_atoms": 0.83, "density_g_per_cm3": 10.04, "volume_Å3_per_atom": 18.77, "magnetic_order": "none", "formation_energy_with_spin_orbit_eV_per_atom": -0.625, "band_gap_with_spin_orbit_eV": 0.0, "states_at_fermi_level_with_spin_orbit_per_eV_per_atom": 0.37, "dimensions_of_bonding": 3, "is_polar": false, "nearest_neighbours_Å": {"Ir–Ga": 2.48, "Sr–Ga": 3.16}, "neighbours": {"Sr": "11 Ga at 3.16 to 3.56 Å, 8 Ir (4 at 3.58 and 4 at 3.64 Å) and 2 Sr at 3.78 Å", "Ir": "6 Ga (2 at 2.48, 2 at 2.53 and 2 at 2.62 Å), 2 Ir at 2.83 Å and 4 Sr (2 at 3.58 and 2 at 3.64 Å)", "Ga1": "4 Ir at 2.53 Å, 4 Ga (2 at 2.58 and 2 at 3.00 Å) and 3 Sr (1 at 3.16 and 2 at 3.56 Å)", "Ga2": "4 Ir (2 at 2.48 and 2 at 2.62 Å), 3 Ga (1 at 2.58 and 2 at 3.12 Å) and 4 Sr (1 at 3.29, 2 at 3.46 and 1 at 3.54 Å)"}, "lowest_mixture_of_other_formulas": [{"formula": "SrIr2Ga2", "space_group": "Fddd", "share_of_atoms": 0.583, "formation_energy_eV_per_atom": -0.674, "structure_is_by_analogy": true}, {"formula": "Sr2Ir3Ga9", "space_group": "C2/c", "share_of_atoms": 0.35, "formation_energy_eV_per_atom": -0.584, "structure_is_from": "Alexandria"}, {"formula": "Ir3Ga5", "space_group": "P-4n2", "share_of_atoms": 0.067, "formation_energy_eV_per_atom": -0.517, "structure_is_from": "the Materials Project"}], "energy_above_that_mixture_meV_per_atom": -11}, "structure": {"cell": {"a": 10.163, "b": 7.833, "c": 5.659}, "sites": [["Sr", "4c", 0, 0.16, 0.25], ["Ir", "8e", 0.2991, 0, 0], ["Ga", "4c", 0, 0.5634, 0.25], ["Ga", "8g", 0.1903, 0.7808, 0.25]], "relaxed_in": "r²SCAN", "before_relaxation": {"source": "a calculated one from the Open Quantum Materials Database", "space_group": "Cmcm", "cell": {"a": 10.18, "b": 7.968, "c": 5.697}, "sites": [["Sr", "4c", 0, 0.1593, 0.25], ["Ir", "8e", 0.2969, 0, 0], ["Ga", "4c", 0, 0.5579, 0.25], ["Ga", "8g", 0.19, 0.7795, 0.25]]}}, "notes_on_the_results": {"notes": ["The relaxed crystal is itself among the listed phases, one from OQMD.", "No lower state came from starting with parallel spins."]}, "run_times": {"relaxation_and_ground_state": ["The learned potential PET-MAD, first guess at the structure, which DFT may not use (12 atoms): 19 s on 4 vCPUs (AMD EPYC).", "Our DFT code, r²SCAN single point, 4 runs (12 atoms): from 10 s (160 k-points, light settings) to 23 s (160 k-points, spin-polarised, light settings) on 4 vCPUs (AMD EPYC), summing to 69 s.", "Our DFT code, r²SCAN single point (12 atoms, 420 k-points): 11 s on 16 vCPUs (AMD EPYC).", "Our DFT code, r²SCAN relaxation (12 atoms, 180 k-points, 5 steps): 14 s on 16 vCPUs (AMD EPYC).", "Our DFT code, r²SCAN single point with band energies (12 atoms, 200 k-points, bands at 171 k-points): 17 s on 16 vCPUs (AMD EPYC).", "Our DFT code, r²SCAN single point with density of states (12 atoms, 105 k-points, 840-point k-mesh for the density of states): 13 s on 16 vCPUs (AMD EPYC).", "Our DFT code, r²SCAN+SOC single point with density of states (12 atoms, 105 k-points, 840-point k-mesh for the density of states): 43 s on 16 vCPUs (AMD EPYC).", "Together these used 32 vCPU-minutes."]}}